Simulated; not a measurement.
{"formula": "CaWO4", "space_group": "I4_1/a", "property": "the optical frequencies, with the atoms that move in each", "method": {"name": "lattice dynamics at Γ, starting from the crystal as relaxed in r²SCAN+D4", "program": "our DFT code", "run_in": "r²SCAN+D4", "as_run": ["Our DFT code calculated the vibrations at Γ from displacements in r²SCAN+D4, for the relaxed crystal."], "in_general": "The harmonic frequencies at the zone centre of the primitive cell are calculated in the ground state's own method and magnetic order, for a metal or an insulator. They leave out the longitudinal shift, anharmonicity and the rest of the zone, so they can't show that a crystal is stable. Against 15 or more crystals' measurements, r²SCAN's and HSE06's highest frequency was typically 2 or 3% off, more if soft. Our DFT code gives the force constants, or VASP the forces on displaced atoms, from which our own scripts take them. The scripts impose the crystal's symmetry and the acoustic sum rule, and find the modes."}, "notes": ["Our DFT code calculated the vibrations at Γ from displacements in r²SCAN+D4, for the relaxed crystal."], "structure": {"origin_choice": 2, "cell": {"a": 5.242, "c": 11.334}, "sites": [["Ca", "4a", 0, 0.25, 0.125], ["W", "4b", 0, 0.25, 0.625], ["O", "16f", 0.153, 0.0082, 0.7109]], "relaxed_in": "r²SCAN+D4", "starting_structure": "a measured one from the Crystallography Open Database"}, "values": {"lowest_optical_vibration_at_Γ_in_cm⁻¹": 86, "highest_vibration_at_Γ_without_the_longitudinal_shift_in_cm⁻¹": 926}, "notes_on_the_results": {"notes": ["Optical vibrations at Γ in cm⁻¹, each with the element that has the largest share of its kinetic energy: 86 (84% W), 119 (×2, 80% W), 145 (×2, 95% O), 178 (61% Ca), 195 (×2, 94% Ca), 201 (×2, 83% Ca), 216 (100% O), 223 (94% Ca), 240 (74% O), 272 (100% O), 277 (×2, 93% O), 306 (×2, 90% O), 332 (100% O), 333 (96% O), 403 (97% O), 407 (×2, 96% O), 437 (97% O), 442 (100% O), 786 (90% O), 794 (×2, 87% O), 800 (×2, 89% O), 841 (87% O), 921 (100% O), 926 (100% O). In a polar crystal these are the transverse frequencies.", "Each element's frequency in cm⁻¹, if one of its atoms moved in every primitive cell, all in step, with the other atoms held, as a root mean square over sites and directions: Ca 201, W 298 and O 530. The root mean square of all the frequencies at Γ, with the three acoustic ones as zero, is 457 cm⁻¹."]}, "run_times": {"this_calculation": ["Our DFT code, r²SCAN+D4 finite-difference Γ-point phonons with their ground state (12 atoms, 75 k-points): 74 s on 16 vCPUs (Intel Xeon)."]}}